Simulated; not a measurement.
{"formula": "CsCa(NO2)3", "space_group": "R3", "property": "phonon spectrum", "method": {"name": "harmonic phonons by finite displacements in r²SCAN", "program": "The DFT code for the forces and phonopy 4.13 for the dynamical matrices, with our own scripts for the force constants, their interpolation and the sums", "known_error": "In our tests of r²SCAN on insulators without moments, the highest optical frequency at Γ, without any longitudinal shift, was typically 1.3% from the measured one (91 crystals) and the entropy at 298 K 1.2% (62), with nine in ten within about 6 and 4%, but one soft polar mode was 30% too low. Those tests had phonopy's usual interpolation, and not this one, which hasn't been tested against measurement. It's least sure for the softest sound waves, which it can make too stiff or too soft, and so for the displacements, above all in layers, chains or molecules."}, "notes": ["The force constants are from frozen waves at 4 distinct wavevectors, on a superlattice that is at least 11 Å across.", "The LO–TO splitting is from Born charges and ε∞ found by perturbation theory with r²SCAN.", "The optical frequencies at Γ are without the shift of the longitudinal modes.", "The sums over the modes are given whether or not the crystal survives to each temperature, and leave out anharmonicity and thermal expansion.", "An instability between the calculated wavevectors could be missed, as could a weak one to a uniform strain.", "The Debye temperature is that of a Debye spectrum with the same mean frequency, and can lie far from the usual one, which rests on the sound waves.", "Wavevectors q are in the reciprocal axes of the conventional cell.", "The remaining notes are on the crystal's structure and ground state.", "The gap in r²SCAN is typically 20 to 30% too narrow, by our tests."], "structure": {"cell": {"a": 7.803, "c": 9.616}, "sites": [["Cs", "3a", 0, 0, 0], ["Ca", "3a", 0, 0, 0.4661], ["N", "9b", 0.1744, 0.7939, 0.3122], ["O", "9b", 0.0088, 0.7756, 0.2835], ["O", "9b", 0.104, 0.3608, 0.4178]], "relaxed_in": "r²SCAN", "starting_structure": "a calculated one from the Materials Project"}, "values": {"has_imaginary_modes": false, "highest_frequency_cm-1": 1384, "optical_frequencies_at_gamma_cm-1": [72, 72, 77, 92, 92, 92, 117, 117, 125, 151, 151, 155, 174, 174, 174, 247, 247, 257, 346, 353, 353, 843, 843, 846, 1279, 1279, 1280, 1376, 1376, 1380], "highest_longitudinal_frequency_at_gamma_cm-1": 1384, "frequencies_at_zone_boundary_cm-1": {"q = (1/2, 0, 1/2)": [43, 52, 54, 63, 72, 86, 93, 98, 106, 113, 125, 129, 140, 152, 174, 175, 180, 201, 247, 250, 258, 348, 353, 355, 842, 844, 845, 1279, 1281, 1328, 1374, 1377, 1380], "q = (0, 1/2, 1)": [53, 57, 59, 68, 85, 88, 96, 101, 111, 122, 133, 135, 154, 166, 176, 179, 184, 205, 232, 245, 254, 351, 354, 361, 842, 844, 845, 1280, 1299, 1310, 1374, 1376, 1378], "q = (0, 0, 3/2)": [56, 56, 57, 88, 88, 88, 104, 104, 135, 146, 146, 150, 160, 160, 180, 180, 189, 208, 227, 227, 243, 360, 360, 361, 842, 842, 846, 1292, 1292, 1294, 1375, 1375, 1378]}, "dispersion_cm-1": {"(ζ, 0, 0)": {"ζ = 0": [0, 0, 0, 72, 77, 78, 92, 92, 95, 117, 119, 125, 151, 155, 160, 174, 175, 175, 247, 257, 282, 346, 353, 355, 843, 844, 846, 1279, 1280, 1321, 1376, 1376, 1380], "ζ = 3/4*": [52, 57, 60, 83, 86, 91, 100, 107, 117, 124, 133, 140, 145, 156, 174, 179, 184, 196, 238, 240, 260, 353, 356, 358, 841, 843, 846, 1288, 1289, 1309, 1374, 1376, 1379], "ζ = 3/2": [53, 57, 59, 68, 85, 88, 96, 101, 111, 122, 133, 135, 154, 166, 176, 179, 184, 205, 232, 245, 254, 351, 354, 361, 842, 844, 845, 1280, 1299, 1310, 1374, 1376, 1378]}, "(ζ, ζ, 0)": {"ζ = 0": [0, 0, 0, 72, 77, 78, 92, 92, 95, 117, 119, 125, 151, 155, 160, 174, 175, 175, 247, 257, 282, 346, 353, 355, 843, 844, 846, 1279, 1280, 1321, 1376, 1376, 1380], "ζ = 1/3*": [47, 51, 61, 66, 87, 90, 94, 103, 110, 118, 130, 134, 143, 163, 172, 177, 182, 189, 241, 253, 258, 350, 354, 358, 841, 844, 845, 1280, 1295, 1313, 1375, 1377, 1379], "ζ = 1/2": [53, 57, 59, 68, 85, 88, 96, 101, 111, 122, 133, 135, 154, 166, 176, 179, 184, 205, 232, 245, 254, 351, 354, 361, 842, 844, 845, 1280, 1299, 1310, 1374, 1376, 1378]}, "(0, 0, ζ)": {"ζ = 0": [0, 0, 0, 72, 72, 85, 92, 92, 94, 117, 117, 126, 151, 151, 163, 175, 175, 175, 247, 247, 289, 346, 353, 353, 843, 843, 846, 1279, 1279, 1325, 1376, 1376, 1384], "ζ = 3/4*": [48, 51, 63, 82, 86, 87, 100, 103, 114, 120, 123, 141, 149, 152, 159, 179, 183, 191, 239, 241, 272, 353, 354, 356, 840, 843, 846, 1286, 1290, 1312, 1373, 1377, 1381], "ζ = 3/2": [56, 56, 57, 88, 88, 88, 104, 104, 135, 146, 146, 150, 160, 160, 180, 180, 189, 208, 227, 227, 243, 360, 360, 361, 842, 842, 846, 1292, 1292, 1294, 1375, 1375, 1378]}}, "density_of_states": {"bin_width_cm-1": 100, "percent_of_modes": [21, 33, 9, 9, 0, 0, 0, 0, 9, 0, 0, 0, 6, 12]}, "mean_frequency_cm-1": 439, "mean_frequency_by_element_cm-1": {"Cs": 61, "Ca": 204, "N": 688, "O": 416}, "debye_temperature_of_the_mean_frequency_K": 842, "widest_gap_cm-1": 479, "branch_groups": [{"branches": 18, "range_cm-1": [0, 208], "kinetic_energy_percent": {"O": 62, "Cs": 17, "N": 15}}, {"branches": 3, "range_cm-1": [227, 289], "kinetic_energy_percent": {"Ca": 60, "O": 30, "N": 10}}, {"branches": 3, "range_cm-1": [346, 361], "kinetic_energy_percent": {"N": 69, "O": 29}}, {"branches": 3, "range_cm-1": [840, 846], "kinetic_energy_percent": {"O": 83, "N": 17}}, {"branches": 3, "range_cm-1": [1279, 1328], "kinetic_energy_percent": {"N": 61, "O": 39}}, {"branches": 3, "range_cm-1": [1373, 1384], "kinetic_energy_percent": {"N": 54, "O": 46}}], "zero_point_energy_meV_per_atom": 81.6, "vibrational_free_energy_meV_per_atom": {"50 K": 81, "100 K": 78, "200 K": 62, "298 K": 39, "600 K": -67, "1000 K": -259}, "vibrational_entropy_J_per_K_mol_atoms": {"50 K": 3.4, "100 K": 9.7, "200 K": 19.5, "298 K": 26.3, "600 K": 40.1, "1000 K": 51.6}, "isochoric_heat_capacity_J_per_K_mol_atoms": {"50 K": 6.2, "100 K": 11.8, "200 K": 16.0, "298 K": 18.0, "600 K": 21.5, "1000 K": 23.4}, "isochoric_specific_heat_at_298_K_J_per_g_K": 0.635, "mean_on_site_force_constant_N_per_m": {"Cs": 33, "Ca": 114, "N": 630, "O": 350}, "rms_displacement_along_one_axis_at_298_K_Å": {"Cs": 0.141, "Ca": 0.11, "N": 0.142, "O": 0.161}, "rms_displacement_along_one_axis_at_0_K_Å": {"Cs": 0.048, "Ca": 0.052, "N": 0.069, "O": 0.079}, "rms_displacement_by_axis_at_298_K_Å": {"Cs": {"c": 0.138, "perpendicular to c": 0.142}, "Ca": {"c": 0.108, "perpendicular to c": 0.112}, "N": {"c": 0.143, "perpendicular to c": 0.141}, "O": {"c": 0.163, "perpendicular to c": 0.161}}}, "ground_state": {"method": "r²SCAN", "program": "dft", "energy_above_hull_meV_per_atom": 108, "magnetic_order": "none"}, "notes_on_the_results": {"notes": ["For the interpolation, each force constant, apart from the dipoles' part, which is summed by Ewald's method, is shared among its pair's periodic images, with weights that fall as the seventh power of their distance, and the shares are then adjusted to meet Born and Huang's conditions of rotational invariance and zero stress. That leaves the modes at the superlattice's own wavevectors as they were calculated.", "The zone's boundary is listed only where a wave doubles the cell. The softest mode there has 67% of its kinetic energy on Cs and 20% on O. Cs moves furthest.", "The dispersion's lines are in the reciprocal axes of the conventional cell, and run from Γ up to the wave that doubles the primitive cell. A point with * is interpolated, which is least sure for the lowest branches, and can make a real mode imaginary, or an imaginary one real. At ζ = 0 the longitudinal modes have their shift for that direction."]}, "run_times": {"this_property": ["r²SCAN single point, 23 runs (11 atoms, 128 k-points): 13 to 19 s each on 4 vCPUs (AMD EPYC), summing to 6.6 min.", "r²SCAN single point, 77 runs (22 atoms): from 8 s to 14 s (both of those: 64 k-points) on 16 vCPUs (AMD EPYC), summing to 14 min.", "r²SCAN DFPT permittivity and Born charges with their ground state (11 atoms, 54 k-points, further k-points of its own for the field's response): 7 s on 16 vCPUs (AMD EPYC).", "phonopy, phonon spectrum and thermal properties from given force constants (11 atoms): 3 s on 4 vCPUs (AMD EPYC).", "phonopy, phonon spectrum and thermal properties from given force constants (11 atoms): 12 s on 1 vCPU (Intel Xeon).", "phonopy, phonon density of states from given force constants (11 atoms): 4 s on 1 vCPU (Intel Xeon).", "phonopy, phonon dispersion from given force constants (11 atoms): 1 s on 1 vCPU (Intel Xeon).", "Together these used 4.2 vCPU-hours."]}}